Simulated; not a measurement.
{"material": "amorphous SiO₂/largely crystalline HfO₂ with an oxide layer of 50% B and 50% Ca, at 10.9×10¹⁴ cations/cm²", "family": "thinner and thicker dipole layers between amorphous silica and largely crystalline hafnia", "design": {"dopant": "B", "codopant": "Ca", "share": 50, "cations": 12}, "added_cations_1e14_per_cm2": {"B": 5.44, "Ca": 5.44}, "method": "Learned potentials made this structure. NEP89 quenched the two films, and PET-MAD relaxed them, and then, with every mass set to 25 u, melted the middle of the stack at 5000 K, held it at 3200 K for 4.5 ps, cooled it to 1400 K in 9 ps and then to 100 K, and relaxed it. r²SCAN at 500 eV (PAW, Γ point, dipole correction) then relaxed it for up to 12 steps, towards 0.12 eV/Å. Atoms tagged 0 stayed where the potentials put them, and those tagged 2 moved as one body. The undoped stacks' and crystalline oxides' values were calculated beforehand in the DFT code, with the same PAW files. A threshold shift is the vacuum step of a blank, which is the same stack with a layer of HfO₂, less this stack's. The blank's layer has as many cations as this one. What HSE06 adds to the blank is taken from a blank with eight. No cell was tested for whether bonds still join the silica to the hafnia.", "check_against_measurements": "At this dose the method failed its check. With La, Al and Y, mean shifts from the blank were 0.37 V off, where predicting no shift gives 0.29, though the three came out in the measured order. From the stack with no layer, which wasn't the check's zero, they were 0.20 V off. The measured values were interpolated or scaled from other doses, and the other elements and quantities are unchecked at this one. No measured shift was compared for B. No measured shift was compared for Ca.", "limits": "There is no silicon channel, gate metal or fixed charge, and the layer was put at the interface by hand. The potentials have no explicit long-range electrostatics. PET-MAD's energies favour large dipoles more than r²SCAN's do, so it probably exaggerates differences between layers. The slab's free faces can set its gap. The melt's height is fixed by an assumed volume for each oxide, which the added thickness mostly repeats.", "note": "This is one small glass. Its step scatters from glass to glass by 0.6 to 1.2 V, depending on the layer, so only the mean of many is a prediction. A state's shares are as the DFT code divides it among the atoms, and another division would give other shares.", "zero_of_the_shifts": "The blank only adds HfO₂ to HfO₂, which should shift nothing, yet its vacuum step lies 0.41 ± 0.05 V from that of the stack with no layer, for an unknown cause. So the zero of these shifts is unsure by about that much, and those from the blank were mostly more negative than the measured ones.", "threshold_shift_of_all_cells_V": {"mean": -0.853, "standard_error": 0.074, "cells": 128, "mean_from_the_stack_with_no_layer": -0.443}, "r2SCAN": {"vacuum_step_hafnia_less_silica_eV": -1.249, "slab_gap_eV": 3.806, "highest_filled_state_shares": {"O": 0.93, "Si": 0.0, "Hf": 0.04, "B": 0.0, "Ca": 0.02}, "lowest_empty_state_shares": {"O": 0.4, "Si": 0.0, "Hf": 0.6, "B": 0.0, "Ca": 0.0}, "threshold_shift_V": 0.106, "largest_force_left_eV_per_angstrom": 0.087, "dopants": {"B": {"effective_coordination_number": 2.98, "oxygen_bond_angstrom": 1.375, "share_of_its_oxygens_on_Si": 0.18, "share_of_its_oxygens_on_Hf": 0.71}, "Ca": {"effective_coordination_number": 4.83, "oxygen_bond_angstrom": 2.33, "share_of_its_oxygens_on_Si": 0.19, "share_of_its_oxygens_on_Hf": 0.77}}, "Si_O_Si_bridges": 45, "oxygens_on_one_Si": 6, "O_O_bonds": 0}, "structure_from_the_learned_potentials": {"cell_angstrom": [10.5, 10.5, 30.0], "elements": "O O O O O O Si O Si Si Si O O O O O Si Si Si O O O O O O Si Si Si O O O Si O O O O Si O O O O Si O O O O Si Si O O Si Si O O Si O O O O O Si Si Si Si O O O Si O O O Si O O Hf O O Hf O Hf O O O Hf O Hf O O O O Hf O Hf Hf Hf Hf O O O O O O Hf O O O Hf O Hf O O O O Hf O O Hf Hf O O O Hf O O Hf O Hf O O O Hf Hf O O O Hf Hf O O O O Hf O O B O O O Ca Ca O O O B O Ca O O B Ca Ca B O O O O O Ca B O B", "tags": "101110011011010001010010011000100001011110010000100011110011111001010101211122122221221112212111211211222111121122221212211221122111221221112221111111111111111111111111111", "positions_angstrom": [[7.72, 2.607, 9.902], [5.072, 6.774, 6.642], [5.723, 5.775, 9.956], [7.722, 4.26, 11.774], [0.146, 7.697, 14.138], [7.881, 7.636, 6.304], [1.552, 8.604, 6.647], [5.887, 8.199, 11.027], [4.178, 5.312, 9.944], [4.148, 9.952, 6.479], [8.343, 0.028, 11.779], [3.397, 6.37, 10.909], [2.979, 3.093, 6.549], [3.299, 2.394, 12.642], [3.766, 5.393, 8.371], [9.77, 1.144, 8.736], [4.413, 2.364, 6.78], [6.084, 8.622, 12.584], [8.202, 1.289, 9.14], [3.964, 3.805, 10.503], [1.189, 4.68, 8.131], [5.832, 3.13, 6.472], [1.602, 0.39, 12.393], [2.469, 7.542, 7.511], [9.342, 5.638, 5.583], [0.116, 6.233, 13.587], [2.332, 1.372, 13.453], [9.357, 4.074, 6.03], [6.7, 7.83, 8.496], [0.802, 9.751, 7.51], [1.055, 6.684, 9.985], [0.252, 5.694, 8.992], [4.373, 0.968, 5.932], [9.897, 6.681, 7.991], [2.63, 5.498, 6.048], [8.003, 6.71, 10.574], [3.447, 0.871, 8.933], [8.263, 1.608, 12.243], [0.788, 9.838, 10.043], [5.79, 2.399, 11.758], [9.396, 5.852, 12.61], [7.42, 2.819, 6.752], [1.883, 1.278, 8.75], [6.312, 7.435, 13.618], [0.444, 3.66, 5.942], [4.423, 2.023, 8.369], [1.805, 4.212, 6.674], [0.62, 0.262, 8.75], [7.293, 9.698, 12.65], [3.784, 10.035, 8.072], [9.432, 7.019, 6.451], [6.34, 7.835, 6.918], [3.357, 0.364, 14.346], [9.771, 4.896, 10.051], [6.569, 7.157, 9.984], [1.437, 5.922, 12.618], [8.34, 2.939, 5.344], [7.462, 1.465, 7.685], [1.736, 8.361, 11.899], [3.837, 1.028, 10.513], [4.224, 2.417, 11.314], [8.738, 5.412, 11.217], [1.904, 6.807, 11.348], [3.541, 6.37, 7.097], [8.438, 3.956, 7.428], [7.938, 0.039, 10.172], [2.795, 9.296, 5.774], [7.347, 2.735, 11.468], [5.598, 9.187, 6.354], [9.775, 9.838, 12.07], [0.24, 7.899, 5.908], [0.831, 9.71, 11.636], [7.839, 3.085, 22.638], [5.951, 10.128, 17.604], [2.382, 6.63, 20.545], [4.381, 1.133, 16.822], [7.838, 10.086, 22.638], [4.0, 1.332, 23.135], [1.413, 4.692, 19.91], [1.335, 6.581, 24.23], [7.882, 1.334, 24.595], [10.367, 6.583, 22.836], [10.366, 3.082, 22.838], [7.828, 2.968, 20.548], [2.63, 4.831, 24.606], [1.335, 3.081, 24.231], [1.174, 8.357, 21.153], [2.681, 7.428, 18.671], [9.068, 1.23, 21.013], [7.882, 4.833, 24.593], [6.59, 3.08, 24.225], [3.75, 10.185, 19.026], [9.252, 4.832, 23.122], [2.712, 3.157, 20.494], [6.57, 4.89, 17.835], [7.728, 10.064, 20.443], [0.189, 1.331, 24.651], [3.671, 4.975, 21.038], [0.217, 6.949, 19.652], [5.443, 1.33, 24.656], [7.29, 6.914, 16.656], [6.427, 8.656, 19.938], [1.336, 10.08, 24.231], [0.188, 4.832, 24.652], [2.589, 6.585, 22.649], [6.57, 4.287, 19.843], [10.023, 4.898, 19.208], [9.058, 4.716, 21.002], [4.968, 1.421, 18.854], [10.365, 10.081, 22.839], [6.389, 2.652, 17.793], [3.823, 1.359, 20.98], [5.113, 10.081, 22.843], [6.589, 6.58, 24.224], [2.63, 1.334, 24.607], [5.442, 8.33, 24.656], [5.461, 6.821, 15.345], [9.252, 1.332, 23.123], [0.288, 1.603, 17.304], [2.587, 3.086, 22.648], [7.84, 6.585, 22.638], [4.792, 8.347, 18.683], [1.265, 6.568, 16.465], [2.63, 8.334, 24.604], [4.002, 8.331, 23.133], [9.251, 8.464, 20.924], [0.92, 8.234, 17.689], [5.442, 4.831, 24.656], [7.882, 8.333, 24.592], [1.623, 9.334, 16.332], [2.404, 10.16, 20.512], [10.258, 1.116, 19.067], [0.188, 8.33, 24.653], [5.113, 3.081, 22.843], [9.378, 7.929, 17.316], [6.589, 10.08, 24.225], [9.253, 8.331, 23.122], [0.124, 4.656, 17.201], [6.565, 1.267, 20.2], [3.747, 8.224, 20.92], [5.114, 6.58, 22.841], [4.0, 4.831, 23.134], [2.587, 10.087, 22.648], [3.709, 2.957, 18.813], [7.405, 2.604, 16.82], [1.374, 1.537, 20.294], [5.48, 10.18, 15.228], [0.104, 5.147, 14.878], [2.241, 8.191, 14.501], [9.887, 2.872, 15.682], [0.926, 9.815, 19.063], [8.698, 10.353, 18.753], [8.377, 6.023, 18.485], [4.568, 10.225, 14.192], [7.933, 1.523, 16.219], [8.038, 9.852, 16.64], [1.367, 1.991, 14.543], [5.295, 5.058, 16.339], [5.24, 0.148, 16.534], [6.556, 6.422, 20.706], [3.321, 5.77, 17.104], [8.386, 6.992, 17.451], [3.657, 6.534, 14.806], [5.315, 6.376, 18.793], [7.907, 3.876, 16.569], [4.634, 7.979, 16.746], [4.745, 9.482, 13.067], [2.185, 0.961, 16.443], [10.483, 7.988, 20.558], [9.245, 3.014, 19.086], [0.468, 5.496, 16.185]]}, "structure_after_r2SCAN": {"cell_angstrom": [10.5, 10.5, 30.0], "elements": "O O O O O O Si O Si Si Si O O O O O Si Si Si O O O O O O Si Si Si O O O Si O O O O Si O O O O Si O O O O Si Si O O Si Si O O Si O O O O O Si Si Si Si O O O Si O O O Si O O Hf O O Hf O Hf O O O Hf O Hf O O O O Hf O Hf Hf Hf Hf O O O O O O Hf O O O Hf O Hf O O O O Hf O O Hf Hf O O O Hf O O Hf O Hf O O O Hf Hf O O O Hf Hf O O O O Hf O O B O O O Ca Ca O O O B O Ca O O B Ca Ca B O O O O O Ca B O B", "tags": "101110011011010001010010011000100001011110010000100011110011111001010101211122122221221112212111211211222111121122221212211221122111221221112221111111111111111111111111111", "positions_angstrom": [[7.734, 2.617, 9.892], [5.072, 6.774, 6.642], [5.761, 5.755, 9.932], [7.747, 4.274, 11.772], [0.218, 7.753, 14.062], [7.881, 7.636, 6.304], [1.552, 8.604, 6.647], [5.916, 8.196, 10.993], [4.213, 5.308, 9.931], [4.148, 9.952, 6.479], [8.373, 0.051, 11.768], [3.439, 6.38, 10.877], [2.979, 3.093, 6.549], [3.33, 2.414, 12.611], [3.766, 5.393, 8.371], [9.77, 1.144, 8.736], [4.413, 2.364, 6.78], [6.155, 8.597, 12.546], [8.202, 1.289, 9.14], [3.992, 3.802, 10.478], [1.189, 4.68, 8.131], [5.832, 3.13, 6.472], [1.655, 0.374, 12.415], [2.469, 7.542, 7.511], [9.342, 5.638, 5.583], [0.172, 6.282, 13.539], [2.427, 1.358, 13.441], [9.357, 4.074, 6.03], [6.7, 7.83, 8.496], [0.802, 9.751, 7.51], [1.073, 6.686, 9.963], [0.252, 5.694, 8.992], [4.373, 0.968, 5.932], [9.897, 6.681, 7.991], [2.63, 5.498, 6.048], [8.039, 6.715, 10.552], [3.447, 0.871, 8.933], [8.305, 1.631, 12.224], [0.794, 9.858, 10.053], [5.822, 2.396, 11.739], [9.446, 5.876, 12.584], [7.42, 2.819, 6.752], [1.883, 1.278, 8.75], [6.5, 7.394, 13.518], [0.444, 3.66, 5.942], [4.423, 2.023, 8.369], [1.805, 4.212, 6.674], [0.62, 0.262, 8.75], [7.299, 9.739, 12.618], [3.784, 10.035, 8.072], [9.432, 7.019, 6.451], [6.34, 7.835, 6.918], [3.5, 0.386, 14.301], [9.79, 4.885, 10.051], [6.598, 7.141, 9.971], [1.495, 5.944, 12.583], [8.34, 2.939, 5.344], [7.462, 1.465, 7.685], [1.789, 8.374, 11.847], [3.862, 1.025, 10.504], [4.259, 2.42, 11.292], [8.764, 5.421, 11.212], [1.948, 6.824, 11.306], [3.541, 6.37, 7.097], [8.438, 3.956, 7.428], [7.95, 0.042, 10.167], [2.795, 9.296, 5.774], [7.374, 2.75, 11.46], [5.598, 9.187, 6.354], [9.803, 9.868, 12.08], [0.24, 7.899, 5.908], [0.862, 9.717, 11.645], [8.109, 3.122, 22.545], [6.192, 10.131, 17.497], [2.646, 6.648, 20.464], [4.622, 1.155, 16.748], [8.109, 10.123, 22.545], [4.27, 1.368, 23.042], [1.653, 4.7, 19.817], [1.605, 6.617, 24.137], [8.153, 1.37, 24.502], [10.637, 6.619, 22.743], [10.636, 3.119, 22.745], [8.084, 2.982, 20.468], [2.9, 4.868, 24.513], [1.606, 3.117, 24.138], [1.431, 8.386, 21.068], [2.928, 7.425, 18.579], [9.333, 1.265, 20.924], [8.152, 4.87, 24.5], [6.86, 3.117, 24.132], [4.004, 10.204, 18.928], [9.523, 4.868, 23.029], [2.969, 3.19, 20.4], [6.799, 4.862, 17.759], [7.992, 10.093, 20.348], [0.459, 1.368, 24.558], [3.908, 4.997, 20.947], [0.466, 6.969, 19.574], [5.713, 1.367, 24.563], [7.539, 7.028, 16.542], [6.709, 8.685, 19.828], [1.606, 10.117, 24.138], [0.458, 4.869, 24.559], [2.859, 6.621, 22.556], [6.811, 4.271, 19.748], [10.268, 4.929, 19.129], [9.272, 4.783, 20.905], [5.216, 1.442, 18.784], [10.635, 10.117, 22.746], [6.636, 2.642, 17.692], [4.104, 1.395, 20.872], [5.384, 10.118, 22.75], [6.859, 6.616, 24.131], [2.9, 1.371, 24.514], [5.712, 8.366, 24.563], [5.665, 6.813, 15.272], [9.523, 1.368, 23.03], [0.588, 1.707, 17.294], [2.858, 3.122, 22.554], [8.11, 6.621, 22.544], [5.051, 8.35, 18.601], [1.511, 6.614, 16.323], [2.9, 8.37, 24.511], [4.272, 8.367, 23.04], [9.509, 8.484, 20.834], [1.172, 8.245, 17.629], [5.712, 4.867, 24.562], [8.152, 8.369, 24.499], [1.798, 9.348, 16.241], [2.674, 10.179, 20.426], [10.529, 1.146, 19.016], [0.458, 8.366, 24.56], [5.384, 3.117, 22.75], [9.637, 7.936, 17.268], [6.86, 10.116, 24.132], [9.523, 8.367, 23.029], [0.387, 4.728, 17.133], [6.832, 1.283, 20.106], [3.996, 8.26, 20.811], [5.384, 6.617, 22.748], [4.27, 4.867, 23.041], [2.858, 10.124, 22.555], [3.965, 2.994, 18.714], [7.655, 2.602, 16.722], [1.64, 1.555, 20.242], [5.638, 10.172, 15.139], [0.216, 5.207, 14.829], [2.374, 8.113, 14.444], [10.13, 2.904, 15.657], [1.197, 9.841, 18.974], [8.973, 10.381, 18.667], [8.585, 6.036, 18.378], [4.682, 10.199, 14.15], [8.201, 1.527, 16.131], [8.283, 9.833, 16.572], [1.5, 1.985, 14.554], [5.524, 5.062, 16.275], [5.46, 0.156, 16.446], [7.03, 6.457, 20.531], [3.534, 5.73, 17.026], [8.616, 7.025, 17.359], [3.874, 6.519, 14.722], [5.599, 6.394, 18.718], [8.146, 3.884, 16.483], [4.848, 7.97, 16.675], [4.786, 9.375, 13.069], [2.422, 0.95, 16.429], [10.744, 8.011, 20.477], [9.504, 3.05, 19.018], [0.679, 5.557, 16.096]]}, "run_times": ["melt and quench of 2 cells with the learned potential PET-MAD, 64 runs (171 atoms): 2,069 to 6,524 s each on 4 vCPUs (AMD EPYC, Intel Xeon).", "r²SCAN relaxation, 128 runs (171 atoms): 123 to 849 s each on 16 vCPUs (AMD EPYC, Intel Xeon).", "HSE06 single point, 4 runs (171 atoms): 473 to 707 s each on 16 vCPUs (AMD EPYC)."]}